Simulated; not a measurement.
{"formula": "Nb2AlSb3", "space_group": "P-4m2", "property": "orbital make-up of the electronic states", "method": {"name": "r²SCAN, with Löwdin's projections of the states", "program": "our DFT code", "known_error": "In our tests on 61 crystals, our DFT code and VASP agreed within 0.05 eV on a centre and 1 point on a share nine times in ten, but another choice of orbitals often changes a share by 10 to 60% of itself, and typically moves a centre by 0.1 eV, or by 0.3 for an early metal's d and 0.7 for a metal's p."}, "notes": ["Our DFT code projects the states on free atoms' orbitals, made orthogonal by Löwdin's method, and our own script averages over energy, so counts and shares are approximate.", "A shell's centre is the mean energy of the middle 80% of its filled states, over all its element's atoms, and its marks are the means around their 10% and 90% points. Its count includes its share of the bonds, so a formally empty shell has one too.", "Energies are from the Fermi level, and states are counted down to −17 eV. A shell may have gaps between its marks, so its centre is a mean and needn't be a level. Weight in a distant band can pull a mark far out, and the centre too.", "Densities of states are of both spins, and are converged to about 5%, except beside narrow peaks and in dips. Those at the Fermi level are averaged over about 0.1 eV, so beside a steep edge they take in its tail.", "The rest of the states lies in shells that aren't named, such as most elements' outer s, or in no orbital, as between the atoms. Most metals' empty p shells aren't projected on, so their neighbours' counts and shares take in part of that weight.", "These states are calculated without spin–orbit coupling, which would split Sb 5p."], "values": {"filled_shells": {"Nb 4d": {"electrons_per_atom": 4.6, "centre_eV": -2.44, "lower_mark_eV": -6.5, "upper_mark_eV": -0.6}, "Al 3p": {"electrons_per_atom": 2.1, "centre_eV": null, "lower_mark_eV": null, "upper_mark_eV": -1.3}, "Sb 5s": {"electrons_per_atom": 1.5, "centre_eV": -10.11, "lower_mark_eV": -12.0, "upper_mark_eV": -6.1}, "Sb 5p": {"electrons_per_atom": 3.3, "centre_eV": -3.77, "lower_mark_eV": -7.0, "upper_mark_eV": -1.7}}, "states_at_the_fermi_level_per_eV_per_atom": 0.19, "mean_states_per_eV_per_atom_in_ranges_from_the_fermi_level": {"−1.5 to 0 eV": 0.39, "−0.3 to 0 eV": 0.24, "0 to 0.3 eV": 0.21, "0 to 1.5 eV": 0.54}, "shares_at_the_fermi_level_percent": {"Nb 4d": 73, "Sb 5p": 17, "Al 3p": 3, "Sb 5s": 1, "the rest": 5}, "states_at_the_fermi_level_per_eV_per_atom_of_its_element": {"Nb 4d": 0.43, "Al 3p": 0.038, "Sb 5s": 0.006, "Sb 5p": 0.067}}, "structure": {"cell": {"a": 3.834, "c": 8.364}, "sites": [["Nb", "2g", 0, 0.5, 0.2552], ["Al", "1a", 0, 0, 0], ["Sb", "1b", 0.5, 0.5, 0], ["Sb", "2g", 0, 0.5, 0.613]], "relaxed_in": "r²SCAN", "starting_structure": "a calculated one from the Alexandria database"}, "ground_state": {"method": "r²SCAN", "program": "our DFT code", "energy_above_hull_meV_per_atom": 24, "magnetic_order": "none"}, "notes_on_the_results": {"notes": ["Part of Al 3p lies far down, among the s bands, which pull its lower mark down to −11.4 eV, and can pull its centre too, which comes out at −4.48 eV, so neither is given as a value.", "Within 1.5 eV of the Fermi level the density of states, per eV and atom and averaged over about 0.1 eV, is highest (1.30) at +1.35 eV. Within 1.5 eV of the Fermi level it is lowest (0.19) at −0.05 eV."]}, "run_times": {"this_property": ["Our DFT code, r²SCAN single point with density of states (6 atoms, 405 k-points, 2,312-point k-mesh for the density of states): 49 s on 4 vCPUs (AMD EPYC)."]}}